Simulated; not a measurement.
{"formula": "Sr6Ca2Mn3Fe5O24", "space_group": "P2", "property": "magnetic ground state among collinear orders", "method": {"name": "r²SCAN+U (U = 1.7 eV on Mn and 2.5 eV on Fe)", "program": "dft", "known_error": "On oxides and halides with a U in our tests, it told rightly whether a magnet has a net moment or is an antiferromagnet in 158 of 184, missed measured ordered moments by 0.3 μB on average, and gave an order to 10 of 11 that really have none. Its competing phases and elements may have used any of our builds. Put on one zero, their energies agreed within 0.13 meV per atom in nine of ten, but about one magnetic run in fifty ended in another state."}, "notes": ["The moments are spins alone, and a site's is that within a sphere whose radius is about 0.4 of its atom's shortest bond.", "A label such as Mn1 counts that element's sites, in the structure's order.", "The polarisation is averaged over about 0.1 eV."], "caution": "Some of these results are doubtful; see the notes after them.", "values": {"magnetic_order": "ferrimagnetic", "kind_of_order_is_decided_in_this_method": false, "net_moment_μB_per_formula_unit": 23.0, "magnetisation_T": 0.6, "site_moments_μB": {"Mn1": 2.75, "Mn2": -2.45, "Mn3": 2.75, "Fe1": 3.46, "Fe2": 3.5, "Fe3": 3.55, "Fe4": 3.3, "Fe5": 3.48, "O3": 0.05, "O4": 0.04, "O7": 0.04, "O8": 0.04, "O13": 0.04, "O14": 0.04, "O15": 0.04}, "spin_polarisation_at_fermi_level_percent": 81, "whole_band_gap_of_the_insulating_spin_eV": 1.1, "list_of_orders": [{"order": "the ground state's order (spins opposed in none of the Fe3–Mn1 pairs at 3.80 Å, all of the Mn2–Mn3 pairs at 3.80 Å, all of the Mn1–Mn2 pairs at 3.81 Å and all of the Fe2–Mn2 pairs at 3.82 Å)", "energy_meV_per_magnetic_atom": -2.2}, {"order": "parallel spins", "energy_meV_per_magnetic_atom": 0}, {"order": "spins opposed in all of the Fe3–Mn1 pairs at 3.80 Å, none of the Mn2–Mn3 pairs at 3.80 Å, all of the Mn1–Mn2 pairs at 3.81 Å and none of the Fe2–Mn2 pairs at 3.82 Å", "energy_meV_per_magnetic_atom": 11.8}, {"order": "Fe opposed to Mn (spins opposed in all of the Fe3–Mn1 pairs at 3.80 Å, none of the Mn2–Mn3 pairs at 3.80 Å, none of the Mn1–Mn2 pairs at 3.81 Å and all of the Fe2–Mn2 pairs at 3.82 Å)", "energy_meV_per_magnetic_atom": 48}, {"order": "spins opposed in all of the Fe3–Mn1 pairs at 3.80 Å, all of the Mn2–Mn3 pairs at 3.80 Å, all of the Mn1–Mn2 pairs at 3.81 Å and all of the Fe2–Mn2 pairs at 3.82 Å", "energy_meV_per_magnetic_atom": 215}]}, "structure": {"cell": {"a": 7.611, "b": 7.659, "c": 7.637, "beta": 90.01}, "sites": [["Sr", "2e", 0.2498, 0, 0.2486], ["Sr", "2e", 0.25, 0.0002, 0.7518], ["Sr", "2e", 0.25, 0.5002, 0.7514], ["Ca", "2e", 0.2494, 0.5004, 0.2457], ["Mn", "1a", 0, 0.2519, 0], ["Mn", "1a", 0, 0.7484, 0], ["Mn", "1c", 0.5, 0.7486, 0], ["Fe", "1b", 0, 0.2517, 0.5], ["Fe", "1b", 0, 0.7481, 0.5], ["Fe", "1c", 0.5, 0.2518, 0], ["Fe", "1d", 0.5, 0.2519, 0.5], ["Fe", "1d", 0.5, 0.7481, 0.5], ["O", "1a", 0, 0.5007, 0], ["O", "1a", 0, 0.9997, 0], ["O", "1b", 0, 0.0013, 0.5], ["O", "1b", 0, 0.499, 0.5], ["O", "1c", 0.5, 0.5015, 0], ["O", "1c", 0.5, 0.9988, 0], ["O", "1d", 0.5, 0.0017, 0.5], ["O", "1d", 0.5, 0.4986, 0.5], ["O", "2e", 0.0255, 0.2573, 0.2486], ["O", "2e", -0.0229, 0.7499, 0.2462], ["O", "2e", 0.2487, 0.2508, -0.0201], ["O", "2e", 0.2495, 0.7432, 0.027], ["O", "2e", 0.2504, 0.7432, 0.4744], ["O", "2e", 0.2526, 0.2501, 0.5218], ["O", "2e", 0.4751, 0.2571, 0.2527], ["O", "2e", 0.522, 0.75, 0.2487]], "relaxed_in": "r²SCAN+U (U = 1.7 eV on Mn and 2.5 eV on Fe)", "starting_structure": "a calculated one from the Materials Project"}, "ground_state": {"method": "r²SCAN+U", "program": "dft", "energy_above_hull_meV_per_atom": 30}, "notes_on_the_results": {"notes": ["By their coarse meshes of k-points, the list's energies can be several meV off.", "The magnetic order is undecided, since the lowest states are too close to rank with confidence. One of them has a net moment of 29.0 μB per formula unit, and the values are for another. Spins are opposed in all of the Mn1–Mn2 pairs at 3.80 Å and in none of the Fe1–Fe4 pairs at 3.81 Å. The pairs that O bridges at over 140° are Mn–O–Mn at 3.80 Å (167 to 180°) and 3.86 Å (180°), all opposed; Fe–O–Fe at 3.81 Å (168 to 180°) and 3.86 Å (180°), all parallel; and Fe–O–Mn at 3.81 Å (168 to 180°) and 3.85 Å (180°), 1/5 opposed.", "This is the lowest state found from 52 collinear starts. The list's distances and energies, per Mn or Fe atom, are from rougher runs with fewer k-points, on the structure relaxed from parallel spins. With the two compared states relaxed and with the full k-points, this state lies 2.5 meV per Mn or Fe atom below parallel spins. The list leaves out further states, from +16.4 up.", "The electrons with a U may settle in several states, and this is the lowest that a search found in this cell.", "It is a half-metal, with its gap in the minority spin. The polarisation's average reaches an edge of that gap, so the polarisation isn't a half-metal's 100% in the other spin, and the crystal may only be near one.", "The crystal comes out as a metal with its U, which suits insulators: a U favours moments, and an order of charges or orbitals that would open a gap can be missed."]}}